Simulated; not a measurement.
{"formula": "YCo2P2", "space_group": "P-3m1", "property": "optical response and colour of a metal", "method": {"name": "r²SCAN", "program": "dft", "known_error": "In our tests on 21 metals, its reflectance near 633 nm missed the measured one by 4 percentage points in the median, but by 19 to 28 in copper, TiN and AuAl₂, and in an earlier test by 38 in VN."}, "notes": ["The spectrum is that of independent particles, without local fields or spin–orbit coupling. The free electrons' damping isn't calculated, but taken as 0.1 eV. The transitions between bands are smeared by 0.1 eV, and their lifetimes, which would smooth peaks and dips, are left out.", "A reflectance is a flat surface's at normal incidence, and the colour is that of its mirror reflection in daylight. They and ε are means over polarisations. The film is free-standing and has that mean ε, and the sunlight is AM1.5G. The sphere is far smaller than the wavelength, and a value for a range is a mean over photon energy.", "The lowest plasmon is taken as the first energy at which ε₁ rises through zero with an ε₂ under 2, or under 5 if that zero is sharp. The strongest peak of energy loss can lie far higher. Over 8 eV ε₁ often grazes zero, so the plasmon can be many eV wide, and another zero could have counted. Its energy hasn't been tested against measurement.", "The remaining notes are on the crystal's structure and ground state.", "r²SCAN puts the magnetic metals Cr, Fe and Co too low in energy beside many of their compounds, so one that has been made can seem unstable, most of all where that element is among its competing phases."], "structure": {"cell": {"a": 3.716, "c": 6.356}, "sites": [["Y", "1a", 0, 0, 0], ["Co", "2d", "1/3", "2/3", 0.3679], ["P", "2d", "1/3", "2/3", 0.7098]], "relaxed_in": "r²SCAN", "starting_structure": "a calculated one from the Alexandria database"}, "values": {"unscreened_plasma_energy_of_free_electrons_eV": 4.73, "least_unscreened_plasma_energy_over_polarisations_eV": 3.97, "polarisation_of_plasmon_and_onset": "across c", "lowest_plasmon_eV": 18.96, "interband_onset_eV": null, "reflectance_percent": {"450 nm": 41, "550 nm": 52, "633 nm": 54, "650 nm": 55}, "permittivity_at_633_nm": {"ε1": -3.9, "ε2": 15}, "interband_ε2": {"0.5 eV": 29, "0.75 eV": 23, "1 eV": 21, "1.25 eV": 14, "1.5 eV": 18, "2 eV": 14, "3 eV": 7.1, "5 eV": 9.6}, "plasmonic_quality_−ε1/ε2_at_633_nm": 0.25, "colour_CIELAB": {"L*": 77, "a*": -3, "b*": 10, "C*": 11}, "sunlight_absorbed_by_an_opaque_piece_percent": 46, "daylight_through_a_10_nm_film_percent": 33, "width_of_hyperbolic_range_eV": 0.0, "absorption_of_a_small_sphere_in_water_um2_per_um3": {"400 to 700 nm": 23, "700 to 1350 nm": 7.1}, "mean_interband_ε2_from_800_to_2500_nm": 20}, "ground_state": {"method": "r²SCAN", "program": "dft", "energy_above_hull_meV_per_atom": 85, "magnetic_order": "none"}, "notes_on_the_results": {"notes": ["The free electrons' plasma energy is 4.73 eV (5.1 across c and 4.0 along c). The plasmon is given for light polarised across c, where the crystal conducts best. That polarisation's ε₁ first rises through zero at 1.38 eV, but with an ε₂ of 16 that is too damped to count as a plasmon. The lowest zero that is sharp, or has little loss, is the plasmon at 18.96 eV.", "Up to 8 eV, the mean ε₂ of the transitions between bands has local peaks of 21 at 1.7 eV and 10 at 4.8 eV. For light polarised across c, the ε₂ of the transitions between bands is already over 1 at 0.3 eV, the lowest energy that is looked at, so no onset is given. A clear window, in which it stays under 1 just above the plasmon, is looked for only where the plasmon lies under 5 eV.", "At 633 nm, by axis, ε is −7.7 + 17i across c and 3.7 + 11i along c. Depending on the polarisation, it reflects 62% across c and 40% along c, a contrast of 22 points.", "Between 0.5 and 5 eV, a small sphere of it in water absorbs with its most prominent peak at 3.36 eV, where its cross-section for each volume is 35 μm² per μm³ and ε is −0.12 + 6.4i for the polarisation that absorbs most. By 5 eV that cross-section has risen further, to 44. The sphere's plasmon needs ε₁ near −3.5 and a small ε₂.", "From 2.55 eV to 3.38 eV, ε₁ is negative for one polarisation and positive for another, and that is the widest of several such stretches. But to count as hyperbolic it has to be larger in size than ε₂ in both, and no such range is 0.05 eV wide. Within that stretch it comes nearest at 2.77 eV, where ε is −2.6 + 7.8i across c and 2.1 + 6.1i along c.", "The remaining notes are on the crystal's structure and ground state.", "The crystal lies 85 meV per atom above another structure of this formula, one built by analogy with a form of SmCo₂P₂, in space group I4/mmm."]}, "run_times": {"this_property": ["r²SCAN single point with independent-particle optics (5 atoms, 972 k-points, 68 bands, k·p interpolation between the k-points): 73 s on 4 vCPUs (Intel Xeon)."]}}